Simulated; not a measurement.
{"formula": "MnRh4AuGa2", "space_group": "P4/mmm", "property": "magnetic moments under pressure", "method": {"name": "r²SCAN, from cells of slightly less and more volume with the shape and atoms relaxed, at 0 K", "program": "dft", "known_error": "In our tests of r²SCAN on three strongly magnetic metals, the net moment's fall with pressure was within 12% of the measured one in two of them, but three times too small in YFe₂, and in 29 crystals whose d ln m/d ln V was 1 or more, another meta-GGA found no magnetic order in half, and typically differed by a factor of two in the rest."}, "notes": ["The values leave out spin–orbit coupling.", "The remaining notes are on the crystal's structure and ground state.", "r²SCAN can give a metal moments that are too large, or that the real one lacks, and can choose the wrong order."], "caution": "The crystal's structure or ground state is in some doubt; see the notes after the results.", "structure": {"cell": {"a": 4.287, "c": 6.204}, "sites": [["Mn", "1a", 0, 0, 0], ["Rh", "4i", 0, 0.5, 0.2398], ["Au", "1d", 0.5, 0.5, 0.5], ["Ga", "1b", 0, 0, 0.5], ["Ga", "1c", 0.5, 0.5, 0]], "relaxed_in": "r²SCAN", "starting_structure": "a calculated one from the Open Quantum Materials Database"}, "values": {"log_moment_slope_with_log_volume": 0.47, "hydrostatic_bulk_modulus_GPa": 200}, "ground_state": {"method": "r²SCAN", "program": "dft", "energy_above_hull_meV_per_atom": 102, "magnetic_order": "ferromagnetic", "kind_of_order_is_decided_in_this_method": false}, "notes_on_the_results": {"notes": ["With 2% less and more volume (steps of 0.02 in ln V), and the shape and atoms relaxed, in the same magnetic order, the pressure changes by +4.20 and −3.80 GPa, which is a bulk modulus of 200 GPa. Each 1% of volume changes a by 0.35% and c by 0.30%.", "The integral of the spin density's size, which is 0.76 μB per atom, changes by −1.02% when squeezed and by +0.87% when stretched, so d ln m/d ln V is 0.47. The net moment changes by −0.043 and +0.035 μB per formula unit.", "The remaining notes are on the crystal's structure and ground state.", "The magnetic order is undecided, since the lowest states are too close to rank with confidence."]}, "run_times": {"this_property": ["r²SCAN relaxation in a fixed cell, 7 runs (8 atoms, 768 k-points, spin-polarised): from 10 s (1 step) to 22 s (3 steps) on 16 vCPUs (Intel Xeon), summing to 2.0 min."]}}